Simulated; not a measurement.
{"title": "The resistivity that dilute Pb adds to W", "method": "Plane-wave PAW DFT in our DFT code, at 570 eV with a Fermi–Dirac smearing of 0.1 eV. In a small cell of 64 sites, r²SCAN relaxed each defect from one or more shaken starts with no symmetry, and the lowest end was searched for lower electronic and magnetic states in each functional but LAK, which is run without spin, and only where r²SCAN finds no moment. A moment that gains under 0.01 eV is dropped. That form, and up to two within 0.2 eV of it, were then relaxed with their symmetry held in a large cell of 216 sites at the crystal's own lattice, which chose between them. The resistivity is that of a lone defect in the infinite metal, to all orders in the large cell's self-consistent potential (on 4×4×4 k-points), and is averaged over its equivalent sites and orientations. One at.% is one defect for each 100 of the crystal's atoms. PBEsol, RPBE and LAK take the same structure, scaled to their own volume of the crystal. It's the cold, dilute limit, with no phonons, clusters or Kondo effect, and with no spin–orbit coupling unless that is named.", "our tests": "In our r²SCAN tests on about ten symmetric defects in six good metals, a denser mesh or a smearing of 0.04 eV changed the resistivity by at most 2%, and a cell of half the size by at most 4% (or 5% for one very weak scatterer). On 28 impurities' places, about twice as many fresh starts of the same kinds found nothing lower by more than about 0.01 eV, but other kinds of start often did. The functionals' spread is no bound on the error. Where H, B, C, N, O, F, P, S, Cl or Ar stands for a host atom, it was also searched from farther off that site. That found a lower form or pair at about one site in five, as their records say. Other guests had that search only in a few roomy hosts. About 600 of the searched sites also had a wider search in VASP, which led to a still lower form or pair at about 4% of them, so some of the rest probably have one too.", "lab check": "This method passed its lab check on elemental metals. The main method differed from the measured residual resistivities of 67 solutes and vacancies, in 12 elemental metals, by 30% on average, where our limit for passing is 35%. The 6 vacancies were off by a factor of 1.6 on average (5 too high), and the 12 solutes in cobalt by a factor of 1.6 on average (11 too low). The worst was a magnetic solute, too low by a factor of 4.9 in r²SCAN, but within a quarter in three other functionals. The main method differed from 6 less certain values, among them Ru's only two, by a factor of 2.3 on average. We found no measurement for Rh, Ir or a compound.", "host": {"formula": "W", "structure": "bcc", "space group": "Im-3m (229)", "a, b and c in r²SCAN, Å": [3.169, 3.169, 3.169]}, "defects": [{"defect": "Pb on the W site", "the added resistivity in the dilute limit, in µΩ·cm per at.%, as a mean over directions": {"r²SCAN": 10.5, "PBEsol": 8.86, "RPBE": 9.66, "LAK": 14.0}, "the methods' range, as % of their mean": 48, "that resistivity from the small cell, in r²SCAN": {"relaxed": 10.2, "with the host's atoms left on their sites": 10.5, "relaxed, with spin–orbit coupling": 15.0}, "the relaxed defect, in r²SCAN": {"nearest atoms' distances from it, Å (and those of their sites in the perfect crystal)": ["8 W at 2.83 (2.74)", "6 W at 3.17 (3.17)"], "largest move of a host atom, Å": 0.08, "swelling of the crystal at a fixed number of sites, Å³, from the stress": 6.0, "Bader charge, e": -0.25}, "search": {"starts": 1}, "doubts": ["Some of these results are doubtful; see the notes after them."], "notes_on_the_results": {"doubts": ["Spin–orbit coupling, which these values lack, raises the small cell's by 47%."]}}], "series": ["The resistivity of Pb in place of an atom in conductors for wiring", "The resistivity of foreign atoms on the W site of W"], "structures, in r²SCAN": {"crystal": {"primitive vectors, Å": [[-1.5845, 1.5845, 1.5845], [1.5845, -1.5845, 1.5845], [1.5845, 1.5845, -1.5845]], "atoms, Å": ["W 0 0 0"], "supercell, in primitive vectors": [[6, 0, 0], [0, 6, 0], [0, 0, 6]]}, "Pb on the W site": {"place in the crystal, Å": [0.0, 0.0, 0.0], "nearest atoms, from there": ["Pb 0 0 0", "W 1.633 1.633 -1.633", "W -1.633 -1.633 1.633", "W 1.633 -1.633 1.633", "W -1.633 1.633 -1.633", "W -1.633 1.633 1.633", "W 1.633 1.633 1.633", "W 1.633 -1.633 -1.633", "W -1.633 -1.633 -1.633", "W 3.167 0 0", "W -3.167 0 0", "W 0 3.167 0", "W 0 0 3.167", "W 0 -3.167 0", "W 0 0 -3.167", "W 0 -3.18 3.18", "W 0 3.18 -3.18", "W -3.18 0 3.18", "W 3.18 3.18 0", "W 3.18 0 3.18", "W -3.18 3.18 0", "W 0 3.18 3.18", "W 0 -3.18 -3.18", "W 3.18 0 -3.18", "W 3.18 -3.18 0", "W -3.18 0 -3.18", "W -3.18 -3.18 0"]}}, "run_times": ["r²SCAN relaxation of the perfect crystal in our DFT code (1 atoms): 5 s on 8 vCPUs (AMD EPYC).", "r²SCAN relaxations from several starts, without symmetry, in our DFT code (64 atoms): 1,148 s on 16 vCPUs (AMD EPYC 9755).", "r²SCAN search for lower electronic states in our DFT code (64 atoms): 1,240 s on 16 vCPUs (Intel Xeon Platinum 8488C).", "PBEsol stresses of the perfect crystal, for its volume, in our DFT code (1 atoms): 7 s on 8 vCPUs (AMD EPYC).", "PBEsol search for lower electronic states in our DFT code (64 atoms): 196 s on 16 vCPUs (Intel Xeon 6975P-C).", "RPBE stresses of the perfect crystal, for its volume, in our DFT code (1 atoms): 7 s on 8 vCPUs (AMD EPYC).", "RPBE search for lower electronic states in our DFT code (64 atoms): 534 s on 16 vCPUs (Intel Xeon).", "r²SCAN relaxation in our DFT code (216 atoms): 265 s on 16 vCPUs (Intel Xeon 6975P-C).", "r²SCAN residual resistivity in our DFT code, 3 runs (64 to 216 atoms): 66 to 759 s each on 16 vCPUs (AMD EPYC 9755, Intel Xeon, Intel Xeon 6975P-C).", "PBEsol residual resistivity in our DFT code (216 atoms): 726 s on 16 vCPUs (AMD EPYC 9755).", "RPBE residual resistivity in our DFT code (216 atoms): 614 s on 16 vCPUs (Intel Xeon 6975P-C).", "LAK stresses of the perfect crystal, for its volume, in our DFT code (1 atoms): 7 s on 8 vCPUs (AMD EPYC).", "LAK residual resistivity in our DFT code, in which at least one calculation stopped for want of memory: 152 s on 16 vCPUs (AMD EPYC).", "LAK residual resistivity in our DFT code (216 atoms): 26 s on one H100.", "r²SCAN+SOC residual resistivity in our DFT code (64 atoms): 298 s on 16 vCPUs (AMD EPYC).", "r²SCAN single point on the perfect supercell in our DFT code, 2 runs (64 to 216 atoms): 17 to 57 s each on 16 vCPUs (AMD EPYC).", "PBEsol single point on the perfect supercell in our DFT code (216 atoms): 54 s on 16 vCPUs (AMD EPYC).", "RPBE single point on the perfect supercell in our DFT code (216 atoms): 72 s on 16 vCPUs (AMD EPYC).", "r²SCAN stresses of the perfect crystal, for its volume, in our DFT code (1 atoms): 6 s on 8 vCPUs (AMD EPYC)."]}